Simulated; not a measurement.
{"formula": "TiO2", "space_group": "P4_2/mnm", "property": "core-level binding energy in X-ray photoemission", "of": {"line": "Ti 2p3/2"}, "method": {"name": "HSE06 without the valence electrons' spin–orbit coupling, with a core electron taken out of one atom in a supercell of 48 atoms, and the valence electrons relaxed (ΔSCF)", "program": "dft", "known_error": "In our tests without moments, this calculation in HSE06 missed 25 measured lines of B to Ti by 0.45 eV on average, mostly on the low side."}, "notes": ["The hole leaves the supercell charged. The DFT code adds 0.38 eV for its periodic images, with the electrons' permittivity of 6.6 to 7.8 that it gives in r²SCAN.", "Counted from the valence band's top, an energy tells as much of that top as of the atom's charge, and a spectrum that is counted from the Fermi level would lie higher.", "The energies are the calculation's own, with no measured line to set their scale. In the supercell, the DFT code's search for a lower state of the electrons was off. Satellites, vibrations and surfaces are left out.", "The remaining notes are on the crystal's structure and ground state.", "A real form can lie above another if it is made at high pressure or temperature. DFT can also misrank two forms, as r²SCAN puts rutile above anatase, and hcp Co above bcc.", "The gap in r²SCAN is typically 20 to 30% too narrow, by our tests."], "values": {"binding_energy_from_the_valence_band_top_eV": 455.8, "counted_from": "the valence band's top"}, "structure": {"cell": {"a": 4.597, "c": 2.954}, "sites": [["Ti", "2a", 0, 0, 0], ["O", "4f", 0.3046, 0.3046, 0]], "relaxed_in": "r²SCAN", "starting_structure": "a measured one from the Crystallography Open Database"}, "measured": ["The measured binding energy of the core level of its Ti atoms is 456.11 eV, for the 2p3/2 line, counted from the valence band's top, by x-ray photoemission, on nanowires (Ghobadi et al., Scientific Reports, 2018)."], "ground_state": {"method": "r²SCAN", "program": "dft", "energy_above_hull_meV_per_atom": 14, "magnetic_order": "none"}, "notes_on_the_results": {"notes": ["The same calculation in plain r²SCAN gives 458.54 eV. Part of that difference is the core's own, and alike in all of the element's crystals.", "The remaining notes are on the crystal's structure and ground state.", "The crystal lies 14 meV per atom above another structure of this formula, a measured one (COD 7206075) in space group I4_1/amd."]}, "run_times": {"this_property": ["HSE06 single point (6 atoms, 64 k-points): 4 s on 16 vCPUs (AMD EPYC).", "r²SCAN DFPT permittivity and Born charges with their ground state (6 atoms, 300 k-points, further k-points of its own for the field's response): 8 s on 4 vCPUs (AMD EPYC).", "pydefect, image-charge correction: 2 s on 4 vCPUs (AMD EPYC).", "HSE06 ΔSCF core-level binding energy from a ground state and a spin-polarised core-hole run (48 atoms, 2×2×2 k-mesh): 5.1 min on 16 vCPUs (AMD EPYC).", "r²SCAN single point (6 atoms, 64 k-points): 4 s on 4 vCPUs (AMD EPYC).", "r²SCAN ΔSCF core-level binding energy from a ground state and a spin-polarised core-hole run (48 atoms, 2×2×2 k-mesh): 22 s on 16 vCPUs (AMD EPYC).", "Together these used 90 vCPU-minutes."]}}